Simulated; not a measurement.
{"step": "BH3* + Cl* → BH2* + HCl*", "covered_by": "Cl*, 6 in the cell, or 5.6 a nm²", "face": "Rh(211)", "about": "Part of a network of reactions for the thermal atomic layer deposition of Rh on itself. The slab was cut from the crystal at rev-vdW-DF2's lattice (a = 3.811 Å), and is 8.4 Å thick, with its lowest 50% of atoms held. It has (111) terraces three atoms wide, between (100) steps. In rev-vdW-DF2's tests of this slab with Cl, CO and an adatom, a finer k-mesh than the energies' moved an energy of adsorption by up to 0.02 eV (1.3%), a wider cell (where the site was the same) by 0.006 eV (0.4%), and more held layers by 0.03 eV (1.7%), where the percentages are of those energies' mean size. The clean slab has no moment in rev-vdW-DF2, but r²SCAN+rVV10 has a magnetic state that is 2 meV an atom lower, which isn't used.", "method": "Plane-wave PAW DFT in our DFT code. rev-vdW-DF2 made the structures and vibrations, from starts that learned potentials proposed, and r²SCAN+rVV10, optB88-vdW and RPBE are single points on those structures. optB88-vdW is close kin to rev-vdW-DF2, so their agreement shows little. RPBE has no dispersion, so it binds large fragments too weakly, to the slab and to each other. A star marks what is adsorbed. Energies are electronic, with no zero-point energy unless they say so. PET-MAD ran with D3 dispersion. The slab is Rh72, with its lowest 36 atoms held, in a cell of 1.07 nm² by 25 Å, with a dipole correction. Its k-mesh is 2×2 shifted for structures and 3×3 for energies, which are extrapolated from a Gaussian smearing of 0.2 eV. Each energy had a search for lower electronic states. rev-vdW-DF2's also tested for a magnet, and the other methods have spin only where it found one. In a bond or a structure the slab's atoms are marked (s) and the layer's (l), and z is from the slab's highest atom under the layer alone. Atoms count as bonded within 1.22 times the sum of their covalent radii plus 0.1 Å, and hollows of different stacking aren't told apart. Wavenumbers are with the slab held still, so by the reduced mass the stretch of a bond to one of its atoms is too low, by up to about half where that atom is much the lighter. The layer is held still too, so the stretch of a heavy atom's bond to one of its light atoms can be several times too low. The layer's copies are spectators, and whatever the equation names is added to them. Every structure has that same count, which stay whole on the slab but are arranged anew, and its energy is taken against the layer alone, as its own search arranged it, which needn't be the lowest way. What is added can squeeze the spectators into the rest of a small cell, which can cost more than on a wide face at this coverage. Only a metal atom that is added, bare or in a complex, may bond to spectators, and not if one of its ligands is their like. Any other bond to one counts as another species, and so as another step. Whether such a layer would form, or last at a process's temperature, isn't tested here. Each reactant and product is at its lowest found, in a cell of its own with the whole layer.", "the_layer_alone_in_rev-vdW-DF2": {"copies_by_their_bonds": {"Cl to 3 Rh": 3, "Cl to 2 Rh": 3}}, "search": "The learned potential PET-MAD began 18 scans and 40 guesses with the bonds half made, tried tops in 64 further arrangements of the spectators, and refined the lowest. DFT tried 1 of its lowest paths, and a lower one may exist. Moves between sites, of the spectators too, are taken to be faster than the step.", "known_errors": ["Against 15 barriers of small molecules on Ru, Rh, Ir and NiAl, derived from measurements (three are those of functionals that match molecular beams, one of them RPBE), the mean absolute error was 0.41 eV (46% of the mean size) in rev-vdW-DF2, 0.50 (55%) in r²SCAN+rVV10, 0.35 (39%) in optB88-vdW and 0.16 (18%) in RPBE. On average rev-vdW-DF2 put the 7 from the gas 0.56 eV (77%) too low, the 5 splittings on the surface 0.29 eV (31%) too low and the 3 recombinations 0.28 eV (22%) too high. In rev-vdW-DF2, 29 differences between them of over 0.2 eV (0.87 on average) were 58% off, and 86% had the right sign. So rev-vdW-DF2 missed our pass mark (0.2 eV and 25%, with differences under 50% off and 85% right in sign). RPBE met it. Trends between faces are barely tested. No measured case had a halogen, a precursor or a large ligand, or was on Mo or a silicide.", "That check is of clean faces. Among spectators only two values were checked, water's binding among O on Ru and CO's barrier to burning among O on Rh (with 0.44 of a layer, against the measured 0.5), and the mean absolute error was 0.18 eV (20% of the mean size) in rev-vdW-DF2, 0.33 (37%) in r²SCAN+rVV10, 0.18 (21%) in optB88-vdW and 0.27 (30%) in RPBE. These are too few for a pass.", "A lower arrangement may exist. A fragment that is no step's reactant has seldom had such a start.", "Of 161 random states and tops on covered faces, a search twice as long from another seed found one lower by over 0.1 eV for 29 (18%), by 1.12 eV at most, and only a higher one for 25. It found one for 1 of the 2 that had none.", "In 14 random cases with no spin in the narrower cells, VASP's r²SCAN+rVV10 gave the saddles' heights over their two ends within 0.008 eV of this program's on average (1.0% of their mean size), and 0.04 eV at worst."], "outcome": "The top is a saddle that was converged on DFT's forces, with a negative curvature along its mode. DFT relaxations from its two sides gave the structures before and after it. Those could stop at 0.05 eV/Å, so either may be a shelf and no true minimum.", "top_above_the_reactants_eV": {"covered": {"rev-vdW-DF2": 0.74, "r²SCAN+rVV10": 1.03, "optB88-vdW": 0.51, "RPBE": 0.29, "range": "0.74 eV, 115% of their mean size (0.52 eV without RPBE)"}}, "top_above_the_products_eV": {"covered": {"rev-vdW-DF2": 0.6, "r²SCAN+rVV10": 0.82, "optB88-vdW": 0.4, "RPBE": 0.46, "range": "0.42 eV, 74% of their mean size (0.42 eV without RPBE)"}}, "reaction_energy_eV": {"covered": {"rev-vdW-DF2": 0.14, "r²SCAN+rVV10": 0.21, "optB88-vdW": 0.11, "RPBE": -0.17, "range": "0.38 eV, 241% of their mean size (0.10 eV without RPBE)", "signs": "differ, but only by RPBE's"}}, "rates": {"about": "By transition-state theory, at kT/h over the highest in free energy of the top and the two sides, with no tunnelling, diffusion or count of equivalent paths. Where two fragments meet, a constant is per site, and is to be multiplied by both coverages. The adsorbate's atoms vibrate harmonically on a rigid slab, with imaginary modes and those under 50 cm⁻¹ raised to that, which understates the entropy of what is loosely bound. They leave out the layer's own vibrations and the entropy of its arrangements.", "°C": [200, 300, 400], "forward": {"rev-vdW-DF2_zero_point_change_to_the_top_eV": -0.02, "rev-vdW-DF2_prefactor_over_the_top_at_300_°C_per_s": "1.4e+13", "log10_rate_constant_per_s": {"rev-vdW-DF2": [5.4, 6.9, 7.9], "r²SCAN+rVV10": [2.3, 4.3, 5.7], "optB88-vdW": [7.9, 8.9, 9.6], "RPBE": [10.2, 10.8, 11.2], "range": [7.9, 6.5, 5.5], "range_without_RPBE": [5.6, 4.6, 3.9]}}, "backward": {"rev-vdW-DF2_zero_point_change_to_the_top_eV": 0.0, "rev-vdW-DF2_prefactor_over_the_top_at_300_°C_per_s": "5.1e+12", "log10_rate_constant_per_s": {"rev-vdW-DF2": [6.3, 7.4, 8.2], "r²SCAN+rVV10": [3.9, 5.5, 6.6], "optB88-vdW": [8.4, 9.2, 9.8], "RPBE": [7.7, 8.6, 9.2], "range": [4.5, 3.7, 3.2], "range_without_RPBE": [4.5, 3.7, 3.2]}}}, "in_rev-vdW-DF2": {"apart": {"BH3*": "B to 5 Rh; H to 1 Rh (×2); H to 2 Rh", "Cl*": "Cl to 2 Rh", "BH2*": "B to 5 Rh; H to 2 Rh; H to 1 Rh", "HCl*": "Cl to 1 Rh"}, "along_the_path": {"before": {"eV_against_the_top_on_the_structures_mesh": -0.6, "parting_B1–H2_Å": 1.38, "forming_H2–Cl5_Å": 2.77, "bonded": "B to 3 Rh; H to 1 Rh (×2); Cl to 2 Rh"}, "top": {"eV_against_the_top_on_the_structures_mesh": 0.0, "parting_B1–H2_Å": 2.29, "forming_H2–Cl5_Å": 1.39, "bonded": "B to 3 Rh; H to 1 Rh; Cl to 1 Rh"}, "after": {"eV_against_the_top_on_the_structures_mesh": -0.03, "parting_B1–H2_Å": 2.62, "forming_H2–Cl5_Å": 1.31, "bonded": "B to 3 Rh; H to 1 Rh; Cl to 1 Rh"}}, "at_the_top": {"bonds_to_the_slab_Å": {"B1–Rh(s)": [2.1, 2.1, 2.12], "H4–Rh(s)": [1.64], "Cl5–Rh(s)": [2.57]}, "own_bonds_Å": {"B1–H3": 1.21, "B1–H4": 1.49, "H2–Cl5": 1.39}, "bader_charge_e": 0.15, "bader_charges_e": {"B1": 0.84, "H2": 0.27, "H3": -0.53, "H4": -0.16, "Cl5": -0.28}, "work_function_eV": {"the_layer_alone": 5.68, "with_it": 5.66}, "wavenumbers_cm-1": "102i 76 106 297 317 329 385 453 500 584 604 917 1639 1823 2505", "to_the_nearest_spectators_Å": ["B1–Cl(l) 3.50", "B1–Cl(l) 3.59", "Cl5–Cl(l) 3.88"], "structure_Å": "B1 0.00 0.00 1.12; H2 1.56 -1.62 1.54; H3 -0.14 -0.02 2.32; H4 -0.96 -1.11 0.83; Cl5 1.36 -2.98 1.75; Rh(s) -0.59 -0.78 -0.74; Rh(s) -0.20 1.79 0.01; Rh(s) 1.82 -0.01 0.08; Rh(s) 1.54 -2.51 -0.77; Cl(l) -0.61 3.40 1.68; Cl(l) 3.19 1.64 1.00; Cl(l) 4.58 -5.08 1.21"}}, "notes": ["On the clean face's lowest proposed path DFT found no saddle, as it only rises towards the products, so there is no top to compare."], "run_times": ["a search for a fragment's layers with the learned potential PET-MAD (90 atoms): 3,252 s on 16 vCPUs (AMD EPYC).", "anneals by molecular dynamics, and relaxations with a learned potential, and not DFT (78 atoms): 102 s on one shared H100.", "relaxations with a learned potential, and not DFT (78 atoms): 1 s on one shared H100.", "rev-vdW-DF2 relaxation of a slab in our DFT code, 5 runs (78 atoms): 85 to 161 s each on 16 vCPUs (AMD EPYC, Intel Xeon).", "rev-vdW-DF2 single point on a slab in our DFT code, with a search for lower electronic states, 3 runs (78 to 83 atoms): 26 to 448 s each on 16 vCPUs (AMD EPYC).", "a search for a fragment's poses with the learned potential PET-MAD (76 atoms): 149 s on 16 vCPUs (Intel Xeon).", "a search for a step's saddles with the learned potential PET-MAD, 2 runs (77 to 83 atoms): 1,623 to 1,738 s each on 16 vCPUs (Intel Xeon).", "a search for a fragment's poses among spectators with the learned potential PET-MAD (82 atoms): 333 s on 16 vCPUs (AMD EPYC).", "rev-vdW-DF2 search for a saddle and its ends in our DFT code, with the learned potential PET-MAD choosing the steps (83 atoms): 2,407 s on 16 vCPUs (AMD EPYC).", "r²SCAN+rVV10 single point on a slab in our DFT code, with a search for lower electronic states, 2 runs (78 to 83 atoms): 249 to 347 s each on 16 vCPUs (AMD EPYC, Intel Xeon).", "optB88-vdW single point on a slab in our DFT code, with a search for lower electronic states, 2 runs (78 to 83 atoms): 74 to 82 s each on 16 vCPUs (AMD EPYC, Intel Xeon).", "RPBE single point on a slab in our DFT code, with a search for lower electronic states, 2 runs (78 to 83 atoms): 44 to 60 s each on 16 vCPUs (AMD EPYC).", "rev-vdW-DF2 force constants of an adsorbate by finite differences in our DFT code (83 atoms): 569 s on 16 vCPUs (AMD EPYC)."]}